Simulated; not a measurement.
{"fragment": "Cu", "formula": "Cu", "covered_by": "Cu*, 32 in the cell, or 21.9 a nm²", "face": "θ-CuAl₂(001)", "about": "Part of a network of reactions for the thermal atomic layer deposition of CuAl2 on itself. The slab was cut from the crystal at rev-vdW-DF2's lattice (a = 6.044, c = 4.870 Å), and is 7.1 Å thick, with its lowest 55% of atoms held and Al outermost. In rev-vdW-DF2 it had the lowest surface energy of 29 endings of 9 low-index faces that aren't polar, each in its smallest cell, at chemical potentials midway between those of the film's equilibria with its two neighbouring solids. In rev-vdW-DF2's tests of this slab with Cl, CO and an adatom, a finer k-mesh than the energies' moved an energy of adsorption by up to 0.07 eV (5.8%), a wider cell (where the site was the same) by 0.02 eV (1.8%), and more held layers by 0.10 eV (8.0%), where the percentages are of those energies' mean size. The film is taken to be this form of the crystal, though it may grow in another, or be amorphous.", "method": "Plane-wave PAW DFT in our DFT code. rev-vdW-DF2 made the structures and vibrations, from starts that learned potentials proposed, and r²SCAN+rVV10, optB88-vdW and RPBE are single points on those structures. optB88-vdW is close kin to rev-vdW-DF2, so their agreement shows little. RPBE has no dispersion, so it binds large fragments too weakly, to the slab and to each other. A star marks what is adsorbed. Energies are electronic, with no zero-point energy unless they say so. PET-MAD ran with D3 dispersion. The slab is Al64Cu24, with its lowest 48 atoms held, in a cell of 1.46 nm² by 25 Å, with a dipole correction. Its k-mesh is 3×3 for structures and 3×3 for energies, which are extrapolated from a Gaussian smearing of 0.2 eV. Each energy had a search for lower electronic states. rev-vdW-DF2's also tested for a magnet, and the other methods have spin only where it found one. In a bond or a structure the slab's atoms are marked (s) and the layer's (l), and z is from the slab's highest atom under the layer alone. Atoms count as bonded within 1.22 times the sum of their covalent radii plus 0.1 Å, and hollows of different stacking aren't told apart. Wavenumbers are with the slab held still, so by the reduced mass the stretch of a bond to one of its atoms is too low, by up to about half where that atom is much the lighter. The layer is held still too, so the stretch of a heavy atom's bond to one of its light atoms can be several times too low. The layer serves as the surface. Its atoms stay near their places in the lowest arrangement found in which all touch the slab, and none of the slab's moves by over about 1.8 Å. Each energy is taken against that layer alone. Whatever the equation names is added to the whole layer. Whether such a layer would form, or last at a process's temperature, isn't tested here.", "the_layer_alone_in_rev-vdW-DF2": {"copies_by_their_bonds": {"Cu to 2 Al": 9, "Cu to 4 Al and 1 Cu": 8, "Cu to 1 Al": 6, "Cu to 3 Al": 5, "Cu to 7 Al and 1 Cu": 2, "Cu to 6 Al and 1 Cu": 1, "Cu to 6 Al and 2 Cu": 1}, "contacts_of_bonding_length_between_copies": {"Cu–Cu": 73}, "it_rebuilds_the_face": "It moves atoms of the slab by up to about 1.6 Å."}, "known_errors": ["Against 9 binding energies of H, O and small molecules on Ru, Rh and Ir, derived from measurements, the mean absolute error was 0.33 eV (29% of the mean size) in rev-vdW-DF2, 0.49 (43%) in r²SCAN+rVV10, 0.33 (29%) in optB88-vdW and 0.29 (25%) in RPBE. In rev-vdW-DF2, all of them were too strong. RPBE's error is mostly that of NH₃ and two alkanes, which it binds too weakly or not at all. In rev-vdW-DF2, 7 differences between them of over 0.2 eV (0.61 on average) were 25% off, and 100% had the right sign. So rev-vdW-DF2 missed our pass mark (0.2 eV and 25%, with differences under 50% off and 85% right in sign). Trends between faces are barely tested. No measured case had a halogen, a precursor or a large ligand, or was on Mo or a compound.", "That check is of clean faces. Among spectators only two values were checked, water's binding among O on Ru and CO's barrier to burning among O on Rh (with 0.44 of a layer, against the measured 0.5), and the mean absolute error was 0.18 eV (20% of the mean size) in rev-vdW-DF2, 0.33 (37%) in r²SCAN+rVV10, 0.18 (21%) in optB88-vdW and 0.27 (30%) in RPBE. These are too few for a pass.", "A lower arrangement may exist. A fragment that is no step's reactant has seldom had such a start.", "Of 161 random states and tops on covered faces, a search twice as long from another seed found one lower by over 0.1 eV for 29 (18%), by 1.12 eV at most, and only a higher one for 25. It found one for 1 of the 2 that had none.", "In 14 random cases with no spin in the narrower cells, VASP's r²SCAN+rVV10 gave the saddles' heights over their two ends within 0.008 eV of this program's on average (1.0% of their mean size), and 0.04 eV at worst."], "search": "The learned potential PET-MAD relaxed 32 starts. Another learned potential relaxed the lowest again, with more starts. DFT relaxed 5 of the proposed structures.", "reaction": "Cu(solid) → Cu*", "its_energy_eV": {"covered": {"r²SCAN+rVV10": 0.7, "optB88-vdW": 0.52, "RPBE": 0.38, "signs": "agree"}, "clean": {"rev-vdW-DF2": 0.4, "r²SCAN+rVV10": 0.4, "optB88-vdW": 0.36, "RPBE": 0.32}}, "rise_from_the_clean_face_eV": {"r²SCAN+rVV10": 0.3, "optB88-vdW": 0.16, "RPBE": 0.05, "signs": "agree"}, "in_rev-vdW-DF2": {"bonded": "Cu to 1 Al and 6 Cu", "bonded_on_the_clean_face": "Cu to 4 Al and 2 Cu", "bonds_to_the_slab_Å": {"Cu1–Cu(l)": [2.43, 2.43, 2.48, 2.52, 2.56, 2.77], "Cu1–Al(s)": [2.54]}, "bader_charge_e": -0.15, "work_function_eV": {"the_layer_alone": 4.71, "with_it": 4.74}, "wavenumbers_cm-1": "124 148 155", "structure_Å": "Cu1 0.00 0.00 2.76; Al(s) -1.35 0.58 0.69; Cu(l) 0.49 2.27 1.69; Cu(l) 1.56 -2.25 2.40; Cu(l) -1.81 1.70 2.73; Cu(l) 2.27 0.39 1.99; Cu(l) -1.75 -1.65 2.03; Cu(l) 0.40 -1.17 0.67"}, "doubts": ["Some of these results are doubtful; see the notes after them."], "notes_on_the_results": {"doubts": ["Cu* moves distant atoms of the slab or the layer by up to 1.02 Å, so its energy may include a change of the face itself.", "Cu* on the clean face moves distant atoms of the slab by up to 0.63 Å, so its energy may include a change of the face itself.", "The layer itself may not last. In rev-vdW-DF2 a structure of it in which one of the slab's atoms left its site lay 0.98 eV lower, and was set aside."]}, "run_times": ["a search for a fragment's layers with the learned potential PET-MAD (123 atoms): 3,510 s on 16 vCPUs (AMD EPYC).", "anneals by molecular dynamics, and relaxations with a learned potential, and not DFT (120 atoms): 101 s on one shared H100.", "relaxations with a learned potential, and not DFT, 2 runs (120 to 121 atoms): 2 to 5 s each on one shared H100.", "rev-vdW-DF2 relaxation of a slab in our DFT code, 9 runs (120 to 121 atoms): 137 to 536 s each on 32 vCPUs (AMD EPYC, Intel Xeon).", "rev-vdW-DF2 single point on a slab in our DFT code, with a search for lower electronic states, 6 runs (120 to 121 atoms): 57 to 465 s each on 16 vCPUs (AMD EPYC, Intel Xeon).", "a search for a fragment's poses with the learned potential PET-MAD (121 atoms): 147 s on 16 vCPUs (AMD EPYC).", "r²SCAN+rVV10 single point on a slab in our DFT code, with a search for lower electronic states, 3 runs (120 to 121 atoms): 234 to 266 s each on 16 vCPUs (AMD EPYC).", "optB88-vdW single point on a slab in our DFT code, with a search for lower electronic states, 3 runs (120 to 121 atoms): 53 to 210 s each on 16 vCPUs (AMD EPYC, Intel Xeon).", "RPBE single point on a slab in our DFT code, with a search for lower electronic states, 3 runs (120 to 121 atoms): 47 to 189 s each on 16 vCPUs (AMD EPYC, Intel Xeon).", "rev-vdW-DF2 force constants of an adsorbate by finite differences in our DFT code (121 atoms): 280 s on 16 vCPUs (Intel Xeon).", "rev-vdW-DF2 relaxation of a slab in our DFT code (120 atoms): 794 s on 16 vCPUs (Intel Xeon)."]}